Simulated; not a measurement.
{"formula": "BiInS2", "space_group": "C2/c", "property": "Seebeck coefficient against doping and temperature", "of": {"carriers": "electrons"}, "method": {"name": "Boltzmann equation at a constant relaxation time, on HSE06's bands with spin–orbit coupling, as our own script fitted them to its levels and r²SCAN's", "program": "The DFT code and BoltzTraP2 26.3.1", "known_error": "In our tests on five undoped semimetals at 300 K, it had the wrong sign in two, and missed the measured coefficients by 8 to 79 μV/K, while it gave another, Fe₂VAl, a false gap of about 1 eV. In later tests with the DFT code on ScAs and WSi₂, whose bands overlap by over 1 eV, it had the right signs, and missed their small coefficients by up to 7 μV/K. Our only test on a doped crystal whose bands overlap by over 0.1 eV in r²SCAN was Cu₃SbSe₄, which is really a semiconductor, and there it missed measured coefficients by up to 370 μV/K. Our checks add no k-points between the lines that a note describes, so a value can occasionally be off by several times what they show, above all where many bands cross near an edge, as in a supercell."}, "notes": ["Each mass is that of one parabolic band with as many electrons and the same conductivity or Seebeck coefficient. Those are of the electrons alone, and count the undoped crystal's own among them.", "While one sign of carrier conducts, the coefficient depends on how the relaxation time changes with energy, and not on its length. The second set of values has scattering in proportion to the density of states, which in doped crystals missed measurements by more, nearly always falling short, and sometimes had the wrong sign. Among undoped semimetals it had the measured sign in CoSi, NbP, NbAs, TaAs and ScAs, but on r²SCAN's bands not in Fe₂VAl.", "The highest power factor is sought among the dopings of 10¹⁷ to 10²¹ per cm³ that give the coefficient the carriers' own sign, and leave the Fermi level within 0.5 eV of the overlap.", "Doping only moves the Fermi level in the static crystal's bands, which is crude at 10²¹ per cm³. Phonon drag and polarons are left out, and whether the crystal can be so doped or so heated isn't calculated."], "caution": "Some of these results are doubtful; see the notes after them.", "structure": {"cell": {"a": 17.09, "b": 3.641, "c": 6.649, "beta": 105.08}, "sites": [["Bi", "4a", 0, 0, 0], ["In", "4c", 0.25, 0.25, 0], ["S", "8f", 0.1614, 0.2331, 0.6107]], "relaxed_in": "r²SCAN+rVV10", "starting_structure": "a calculated one from the Alexandria database"}, "values": {"net_doping_per_cm3": [1e+18, 1e+19, 1e+20, 1e+21], "seebeck_coefficient_microvolt_per_K": {"300 K": [-1, -1, -1, 0], "600 K": [-3, -3, -2, 0], "900 K": [-4, -4, -3, 1]}, "seebeck_coefficient_with_scattering_by_density_of_states_microvolt_per_K": {"300 K": [-2, -2, -2, 1], "600 K": [-4, -4, -4, 4], "900 K": [-6, -6, -5, 6]}, "seebeck_coefficient_by_axis_microvolt_per_K": {"best conducting": {"300 K": [-1, -1, -1, 0], "600 K": [-1, -1, -1, -1], "900 K": [-2, -2, -1, -2]}, "second": {"300 K": [-2, -2, -2, -1], "600 K": [-4, -4, -3, 2], "900 K": [-5, -5, -5, 7]}, "third": {"300 K": [null, null, null, null], "600 K": [null, null, null, -52], "900 K": [null, null, null, -86]}}, "conductivity_over_relaxation_time_1e18_per_ohm_m_s": {"300 K": [260, 260, 260, 260], "600 K": [260, 260, 260, 260], "900 K": [250, 250, 250, 260]}, "conductivity_over_relaxation_time_by_axis_1e18_per_ohm_m_s": {"best conducting": {"300 K": [390, 390, 390, 390], "600 K": [380, 380, 390, 390], "900 K": [380, 380, 380, 380]}, "second": {"300 K": [380, 380, 380, 390], "600 K": [380, 380, 380, 390], "900 K": [370, 370, 380, 380]}, "third": {"300 K": [null, null, null, null], "600 K": [null, null, null, 7.9], "900 K": [null, null, null, 9.3]}}, "undoped_seebeck_coefficient_microvolt_per_K": {"300 K": -1, "600 K": -3, "900 K": -4}, "undoped_seebeck_coefficient_with_scattering_by_density_of_states_microvolt_per_K": {"300 K": -2, "600 K": -4, "900 K": -6}, "undoped_seebeck_coefficient_by_axis_microvolt_per_K": {"best conducting": {"300 K": -1, "600 K": -1, "900 K": -2}, "second": {"300 K": -2, "600 K": -4, "900 K": -5}, "third": {"300 K": null, "600 K": null, "900 K": null}}, "undoped_conductivity_over_relaxation_time_1e18_per_ohm_m_s": {"300 K": 260, "600 K": 260, "900 K": 250}, "undoped_conductivity_over_relaxation_time_by_axis_1e18_per_ohm_m_s": {"best conducting": {"300 K": 390, "600 K": 380, "900 K": 380}, "second": {"300 K": 380, "600 K": 380, "900 K": 370}, "third": {"300 K": null, "600 K": null, "900 K": null}}, "undoped_carriers_of_each_sign_per_cm3": {"300 K": 3e+21, "600 K": 3e+21, "900 K": 3e+21}, "fermi_level_above_the_conduction_band_bottom_eV": {"300 K": [0.88, 0.88, 0.9, 1.06], "600 K": [0.88, 0.88, 0.9, 1.06], "900 K": [0.88, 0.88, 0.9, 1.05]}, "conductivity_mass_in_electron_masses": {"300 K": [0.7, 0.7, 0.7, 0.71], "600 K": [0.7, 0.7, 0.7, 0.71], "900 K": [0.71, 0.71, 0.71, 0.72]}, "seebeck_mass_in_electron_masses": {"300 K": [null, 0.51, null, 0.45], "600 K": [0.51, 0.51, 0.51, 0.39], "900 K": [0.5, 0.5, 0.49, 0.33]}, "highest_power_factor_over_relaxation_time_1e10_W_per_m_K2_s": {"300 K": null, "600 K": null, "900 K": null}, "doping_at_that_power_factor_per_cm3": {"300 K": null, "600 K": null, "900 K": null}, "seebeck_coefficient_at_that_power_factor_microvolt_per_K": {"300 K": null, "600 K": null, "900 K": null}, "overlap_of_these_bands_eV": 2.25}, "ground_state": {"method": "r²SCAN+rVV10", "program": "dft", "energy_above_hull_meV_per_atom": 43, "magnetic_order": "none"}, "notes_on_the_results": {"notes": ["The bands are r²SCAN's, corrected by a fit to HSE06's own levels at 46 k-points. Near the edges the fit misses a point that is left out of it by about 2 meV, on average.", "The bands have an overlap of 2.25 eV. A narrow gap or an overlap can change much with the method, and these results with it. HSE06 was made self-consistent on a thin k-mesh, which can widen a narrow gap by about 0.05 eV.", "Within 0.3 eV of their bottom, the conduction bands have minima at a point near k = (0.35, 0.5, 0.15) (4 valleys). Here k is in the reciprocal axes of the conventional cell. Valleys with a barrier of under 15 meV between them count as one. Where two bands cross, the interpolation can make the crossing look like a valley.", "The sums count the calculated bands' states within 1.2 eV of the band edges, with BoltzTraP2's limit on the Fermi function's argument (fd._FD_XMAX) set to 60. For the second set, our script finds the mean squared velocity at each energy in bins of 0.005 meV, on up to eight randomly shifted k-meshes.", "BoltzTraP2 interpolated the bands from 1,279 k-points that symmetry leaves distinct, and misses further points in and around the overlap by about 3 meV. The crystal's lattice planes lie up to 8.3 Å apart, so each k-point near a band edge was put on a line of 16 across the zone, at right angles to those planes. As a check, the sums were repeated with lines of half as many, and with a Fourier series that is smoother from one line to the next, and on a coarser mesh of the interpolated bands, each time with other random shifts. That changes the given tables of Seebeck coefficients and conductivities by 5% or less, with a coefficient's size taken as at least 86 μV/K and at most 500. Any that it changes by over 5%, or doesn't give, is null, as is an axis's coefficient wherever its conductivity is. So is any mass or power factor that rests on one, or itself changes by over 10%, or whose best doping isn't settled. The values along an axis are null wherever it conducts under 2% as well as the best, since the fit's errors of a few meV can exceed the bands' own dispersion along it.", "If the real crystal has a gap, even HSE06 may leave it too narrow or closed, since the structure was relaxed without one, which can move the bonds that set it.", "The undoped crystal's own electrons and holes change the coefficient by 10 μV/K or more up to 10²¹ per cm³ at 300 K, up to 10²¹ at 600 K and up to 10²¹ at 900 K, and the second set's often at heavier doping and lower temperature too. Those values, of which some even have their sign reversed, hang on the overlap, and on giving electrons and holes the same relaxation time.", "The undoped values hang on the overlap, and the coefficient above all on the assumption that electrons and holes have the same relaxation time.", "The values without an axis are for grains of all orientations side by side. In so low a symmetry the axes are the conductivity's principal ones, which are found anew at each doping and temperature. It can conduct under 5% as well along the third as it does at best, so the coefficient there is of little use, and a few carriers of the other sign can set it.", "The remaining notes are on the crystal's structure and ground state.", "Another structure of this formula, one from Alexandria in space group P2_1/m, lies 13 meV per atom below the crystal."]}, "run_times": {"this_property": ["r²SCAN single point (8 atoms, 60 k-points): 7 s on 4 vCPUs (AMD EPYC).", "r²SCAN single point (8 atoms, 480 k-points): 8 s on 16 vCPUs (AMD EPYC).", "r²SCAN single point with band energies (8 atoms, 240 k-points, bands at 296 k-points): 8 s on 16 vCPUs (AMD EPYC).", "r²SCAN+SOC single point with band energies, 10 runs (8 atoms, 288 k-points): from 13 s (bands at 12 k-points) to 53 s (bands at 132 k-points) on 16 vCPUs, summing to 5.6 min.", "Gaussian-process model of a hybrid's correction to the bands, 3 runs: 2 s each on 4 vCPUs (AMD EPYC), summing to 6 s.", "HSE06+SOC single point with band energies, 2 runs (8 atoms, 30 k-points, light settings): 61 s (bands at 19 k-points) and 3.0 min (bands at 15 k-points) on 16 vCPUs.", "r²SCAN+SOC single point with band energies, 4 runs (8 atoms, 288 k-points): from 41 s (bands at 162 k-points) to 3.4 min (bands at 161 k-points) on 16 vCPUs (Intel Xeon), summing to 7.1 min.", "BoltzTraP2, band interpolation and Boltzmann transport, 4 runs (8 atoms): from 73 s to 2.0 min (both of those: 13 bands, 1,279 irreducible k-points) on 4 vCPUs (AMD EPYC), summing to 6.6 min.", "BoltzTraP2, band interpolation and search for valleys (8 atoms, 13 bands, 639 irreducible k-points): 34 s on 4 vCPUs (AMD EPYC).", "Together these used 5.0 vCPU-hours."]}}